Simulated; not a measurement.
{"formula": "Zn2SnO4", "space_group": "P4_122", "property": "a dopant's or impurity's charge states, levels and formation energy", "of": {"defect": "Hf on Zn's site", "site": ["Zn", "4a", 0, 0.225, 0]}, "series": ["Guests on Zn's site in Zn2SnO4 (P4_122)", "Hf on Zn's site in different crystals"], "results": {"r²SCAN": {"method": {"name": "r²SCAN supercell at one k-point, searched from several starting structures in PBEsol, corrected for its size, and set against HSE06's band edges, with the energies of the states that are stable or nearly so from a larger supercell of 280 atoms", "program": "VASP 6.6.1 for the supercells and the alignment of the band edges, and our DFT code for the host's permittivities, gap in HSE06 and competing phases, with our own scripts for the search, the relaxations and the size correction", "known_error": "As it's run here, against 33 measured levels of 4d and 5d metals on a site (21 in Si or Ge), this method was 0.18 eV off on average, or 14% of the gap (35% at worst), and mostly too high, where guessing mid-gap is 26% off. Any that it didn't find in the gap (5) count as at its edge. That passed our mark. The tests of the method as it's run here weren't blind: the calculation, and our rules for which values count, were refined after results on those cases had been seen, though nothing was fitted to them. Formation energies were checked only for 8 interstitial 3d metals in Si, and were 0.43 eV (16%) from measured ones on average, and mostly too low.", "formation_energies": "They are VASP's, all raised by 0.20 eV, which is our DFT code's difference from it on single points at a charge of +2, each with its own elements. That is because VASP's PAW files here are lighter."}, "values": {"host_band_gap_in_HSE06_eV": 3.27, "stable_charges": [2, 1, 0], "further_charges_may_be_stable": true, "transition_levels": [{"charges": "+2/+1", "rests_on": "a hydrogen-like model with r²SCAN's band mass", "above_valence_band_eV": 3.16, "below_conduction_band_eV": 0.11, "kind": "shallow donor"}, {"charges": "+1/0", "rests_on": "a hydrogen-like model with r²SCAN's band mass", "above_valence_band_eV": 3.24, "below_conduction_band_eV": 0.03, "kind": "shallow donor"}], "formation_energy_with_fermi_level_at_valence_band_top_eV": {"+2": -4.43, "+1": -1.27, "0": 1.98}, "formation_energy_with_fermi_level_in_mid_gap_eV": -1.16, "growth_for_these_energies": {"favours_the_defect": "most", "chemical_potentials_from_elements_at_0_K_eV": {"Hf": -5.8, "Zn": -0.48}, "in_equilibrium_with": ["the phases into which the crystal would decompose, in its place", "elemental Sn", "solid ZnO from the Materials Project", "solid SnO₂ from the Materials Project", "solid HfO₂ from the Materials Project"]}}, "bader_charges": {"method": "Bader's partition of r²SCAN's density in our DFT code, on VASP's structures and spins, in units of e. They are usually much smaller than formal charges.", "by_the_cell's_charge": {"+2": {"guest": 2.69, "atom_that_it_replaces": 1.35, "nearest_neighbours": [{"element": "O", "count": 6, "mean_charge": -1.33, "in_the_perfect_crystal": -1.31}]}}}, "second_code": {"method": "Our DFT code repeated the stable states in r²SCAN as single points on VASP's structures and spins, with its own PAW files and its own energies of the elements. It then searched each for a lower electronic state, with the spin free and the atoms held. The structures, the band edges, any change in a larger supercell and any hydrogen-like estimate are taken from the first calculation, so those aren't checked.", "formation_energy_from_the_elements_in_mid_gap": {"VASP_eV": -6.67, "dft_eV": -6.48, "difference_as_percent": 3.0}, "search_by_charge": {"+2": "It found no state more than 0.05 eV lower."}}}, "HSE06": {"method": {"name": "HSE06 supercell at one k-point, with the atoms relaxed from where r²SCAN left them after a search in PBEsol, and corrected for its size, with r²SCAN's changes of energy in a larger supercell of 280 atoms", "program": "Our DFT code, after the semilocal runs in VASP 6.6.1, with our own scripts for the search, the relaxations and the size correction", "known_error": "As it's run here, against 33 measured levels of 4d and 5d metals on a site (21 in Si or Ge), this method was 0.12 eV off on average, or 10% of the gap (32% at worst), and mostly too high, where guessing mid-gap is 26% off. Any that it didn't find in the gap (6) count as at its edge. That passed our mark. The tests of the method as it's run here weren't blind: the calculation, and our rules for which values count, were refined after results on those cases had been seen, though nothing was fitted to them."}, "values": {"host_band_gap_eV": 3.31, "stable_charges": [2, 1, 0], "further_charges_may_be_stable": true, "transition_levels": [{"charges": "+2/+1", "rests_on": "a hydrogen-like model with r²SCAN's band mass", "above_valence_band_eV": 3.2, "below_conduction_band_eV": 0.11, "kind": "shallow donor"}, {"charges": "+1/0", "rests_on": "a hydrogen-like model with r²SCAN's band mass", "above_valence_band_eV": 3.28, "below_conduction_band_eV": 0.03, "kind": "shallow donor"}]}}, "DD-RSH-CAM": {"method": {"name": "DD-RSH-CAM supercell at one k-point, with the atoms relaxed from where r²SCAN left them after a search in PBEsol, and corrected for its size, with r²SCAN's changes of energy in a larger supercell of 280 atoms", "program": "Our DFT code, after the semilocal runs in VASP 6.6.1, with our own scripts for the search, the relaxations and the size correction", "known_error": "As it's run here, against 31 measured levels of 4d and 5d metals on a site (21 in Si or Ge), this method was 0.17 eV off on average, or 13% of the gap (32% at worst), and mostly too high, where guessing mid-gap is 25% off. Any that it didn't find in the gap (6) count as at its edge. That passed our mark. It gave no value for 2 more. The tests of the method as it's run here weren't blind: the calculation, and our rules for which values count, were refined after results on those cases had been seen, though nothing was fitted to them."}, "values": {"host_band_gap_eV": 4.78, "stable_charges": [2, 1, 0], "further_charges_may_be_stable": true, "transition_levels": [{"charges": "+2/+1", "rests_on": "a hydrogen-like model with r²SCAN's band mass", "above_valence_band_eV": 4.67, "below_conduction_band_eV": 0.11, "kind": "shallow donor"}, {"charges": "+1/0", "rests_on": "a hydrogen-like model with r²SCAN's band mass", "above_valence_band_eV": 4.75, "below_conduction_band_eV": 0.03, "kind": "shallow donor"}]}}}, "agreement": "The functionals r²SCAN, HSE06 and DD-RSH-CAM agree that this defect can turn positive (a donor level), and that it is stable at a charge of +2, +1 and 0. A level counts here however deep it is, and needn't dope the crystal. Further charges may be stable in each. Of the levels that can be compared, (+2/+1) differs most: r²SCAN, HSE06 and DD-RSH-CAM make it shallow by the same hydrogen-like model, and differ by 1% of the gap. These results aren't independent: the hybrids start from r²SCAN's structures and spins, or from each other's, and try no other charge, and r²SCAN takes HSE06's band edges.", "formation_energy_from_the_elements_in_mid_gap": {"about": "The guest comes from its element at 0 K, and any atom that it replaces returns to its own, so no compound limits their chemical potentials. The Fermi level is in the middle of HSE06's gap, and each method has its own lowest charge there. The elements have r²SCAN's structures and magnetic orders in each method, but for weak moments and moves worth under 0.05 eV, and any change that r²SCAN found in a larger supercell is added in each. Unless it's noted otherwise, the r²SCAN and rev-vdW-DF2 values are VASP's, shifted by our DFT code's difference from it on single points in r²SCAN. The HSE06 value comes from the same code and supercells as its levels, with no dispersion forces. The rev-vdW-DF2 value comes from single points in VASP on r²SCAN's structures and spins, at each charge within 0.5 eV of the lowest in r²SCAN. HSE06's and rev-vdW-DF2's formation energies haven't been checked against measurements. HSE06's value rests on elemental Hf, and a hybrid is poorly suited to a metal with partly filled d bands.", "r²SCAN": {"program": "VASP, shifted towards our DFT code", "charge": 2, "energy_eV": -6.48}, "HSE06": {"program": "our DFT code", "charge": 2, "energy_eV": -6.42, "by_charge_with_fermi_level_at_valence_band_top_eV": {"+2": -9.73}}, "rev-vdW-DF2": {"program": "VASP, shifted towards our DFT code", "charge": 2, "energy_eV": -6.16}, "agreement": {"on_the_sign": "they agree", "spread_eV": 0.32, "spread_as_percent_of_the_mean_size": 5}}, "explaining_quantities": {"about": "These are for the first supercell, and the charges that came out stable, except those whose energy is only an estimate. Each functional relaxes from the last one's structure, and stops once it's predicted to gain under 8 meV more (16 in r²SCAN, after its first step), so distances may be a few hundredths of an Å off its own minimum, or still the last one's. One k-point can split bonds that should be equal, by as much as 6% for a soft centre in a narrow gap, and so a splitting of that size doesn't show a real distortion. A guest's move off its site may be false too. Orbitals are Kohn–Sham ones at the supercell's one k-point, which misses the band edges, and count from that functional's own valence-band top with no correction for the cell's charge, so they aren't transition levels. The nearest atoms needn't all be bonded.", "host_band_edges_on_r²SCAN's_structure_with_the_mean_potentials_aligned": {"r²SCAN": {"valence_band_top_eV": 0.0, "conduction_band_bottom_eV": 2.01}, "HSE06": {"valence_band_top_eV": -0.96, "conduction_band_bottom_eV": 2.31}}, "host_static_permittivity_in_r²SCAN_principal_values": [10.9, 10.9, 10.9], "r²SCAN": {"moments_and_shares": "within VASP's atomic spheres", "nearest_atoms_of_the_replaced_atom_Å": {"O": [2.05, 2.05, 2.11, 2.11, 2.22, 2.22]}, "by_charge": {"+2": {"nearest_atoms_Å": {"O": [2.01, 2.01, 2.07, 2.07, 2.17, 2.17]}, "guest_off_its_site_Å": 0.05, "largest_move_of_a_host_atom_Å": 0.14, "the_cell's_moment_μB": 0, "highest_filled_orbital": {"eV": -0.08, "percent_on_the_guest": 0}, "lowest_empty_orbital": {"eV": 2.62, "percent_on_the_guest": 1}}}}, "HSE06": {"moments_and_shares": "Hirshfeld's and Voronoi's, in our DFT code", "nearest_atoms_of_the_replaced_atom_Å": {"O": [2.05, 2.05, 2.11, 2.11, 2.22, 2.22]}, "by_charge": {"+2": {"nearest_atoms_Å": {"O": [2.02, 2.02, 2.08, 2.08, 2.18, 2.18]}, "guest_off_its_site_Å": 0.05, "largest_move_of_a_host_atom_Å": 0.14, "the_cell's_moment_μB": 0, "highest_filled_orbital": {"eV": -0.05, "percent_on_the_guest": 0}, "lowest_empty_orbital": {"eV": 3.92, "percent_on_the_guest": 1}}}}, "DD-RSH-CAM": {"moments_and_shares": "Hirshfeld's and Voronoi's, in our DFT code", "nearest_atoms_of_the_replaced_atom_Å": {"O": [2.05, 2.05, 2.12, 2.12, 2.22, 2.22]}, "by_charge": {"+2": {"nearest_atoms_Å": {"O": [2.02, 2.02, 2.08, 2.08, 2.16, 2.16]}, "guest_off_its_site_Å": 0.04, "largest_move_of_a_host_atom_Å": 0.14, "the_cell's_moment_μB": 0, "highest_filled_orbital": {"eV": -0.05, "percent_on_the_guest": 0}, "lowest_empty_orbital": {"eV": 5.41, "percent_on_the_guest": 1}}}}}, "structure": {"host": {"relaxed_in": "r²SCAN", "relaxed_by": "our DFT code", "cell": {"a": 6.133, "c": 8.615}, "sites": [["Zn", "4a", 0, 0.225, 0], ["Zn", "4c", 0.2538, 0.2538, 0.375], ["Sn", "4b", 0.5, 0.2339, 0], ["O", "8d", 0.0103, 0.2554, 0.7561], ["O", "8d", 0.2574, 0.4776, 0.9901]], "starting_structure": "a calculated one from the Alexandria database"}, "defect_in_r²SCAN": {"supercell_vectors_Å": [[6.133, 6.133, -8.615], [6.133, -6.133, -8.615], [-6.133, 6.133, -8.615]], "the_16_nearest_atoms_from_the_guest_by_charge_Å": {"+2": [["O", -1.56, -1.26, 0.0], ["O", 1.57, -1.26, 0.0], ["O", -0.05, 0.25, 2.06], ["O", 0.06, 0.25, -2.06], ["O", -1.52, 1.54, 0.08], ["O", 1.52, 1.54, -0.09], ["Zn", -1.47, -1.34, 2.25], ["Zn", 1.47, -1.34, -2.25], ["Sn", -3.15, 0.11, 0.01], ["Sn", 3.15, 0.11, -0.01], ["Sn", -1.48, 1.77, 2.19], ["Sn", 1.48, 1.77, -2.19], ["Zn", 1.58, -2.98, 1.13], ["Zn", -1.58, -2.98, -1.13], ["O", -2.91, 0.23, 2.06], ["O", 2.91, 0.23, -2.06]]}}}, "notes": {"on all the methods": ["Charges from +2 to 0 were calculated, in a supercell of 112 atoms whose images lie 12.2 Å apart. There, at one mean-value k-point, away from Γ, VASP relaxed 26 defect structures with PBEsol, and then, with r²SCAN, the best at each charge that the defect held. A relaxation stops, often at its first step in the second functional, once it is predicted to gain under 4 meV more in the first or 8 meV in the second (16 after its first step), and that gain is counted. One that runs out of steps may have up to 50 meV left. The size correction (after Kumagai and Oba) uses a static permittivity of 10.9. Of the structures in PBEsol, 4 began from random distortions on the reported site, at a charge of +2. Where PBEsol left other forms near the best there, the lowest few were relaxed in r²SCAN too. That stage found no clearly lower state that is counted. Each of two sites of Zn had its own search through the charges. The numbers here are for the site Zn1, on which the defect costs least in r²SCAN, to within 0.05 eV, at a charge of +2.", "The levels on the other site are only for information, and are from r²SCAN's energies in the first supercell, counted from HSE06's valence-band top. On Zn2 it costs 0.46 eV more in mid-gap, and has (+2/+1) shallow, about 0.11 eV from the conduction-band bottom by a hydrogen-like model; (+1/0) shallow, about 0.028 eV from the conduction-band bottom by a hydrogen-like model.", "Only the nearest neighbours are listed, so longer bonds may be left out.", "An element's sites are numbered in the order in which the structure lists them.", "Every value leaves out spin–orbit coupling, which in r²SCAN hardly changes the host's gap. It is strong in the 5d shell of Hf, so any level or spin that involves that shell is less sure.", "The host was relaxed with its symmetry kept. On a coarser k-mesh that both codes took, VASP's gap with the supercell's PAW files differs from our DFT code's in HSE06 by −0.052 eV (−1.6%), and in DD-RSH-CAM by −0.070 eV (−1.5%). The conduction-band bottom is set by our DFT code's gap, so depths below it from VASP's cells would change by as much against VASP's own.", "DD-RSH-CAM's share of exact exchange comes from the electronic permittivity in r²SCAN, and wasn't made self-consistent. Fitted to the screening in the random-phase approximation on r²SCAN's bands, its inverse range is 1.46 Å⁻¹.", "The search can still miss a lower structure. In 91 settled defects of a random sample, twelve further random starting structures at each charge that they held lowered the least energy at some Fermi level by over 0.1 eV in 11, in r²SCAN's first supercell. The median of those falls was 0.4 eV (17% of the gap), and the largest 1.9 eV. Counting unstable charges too, 27 of 424 states fell by over 0.1 eV. This record's values include no such further random structures.", "To scale any error here, 0.1 eV is 3.1% of this crystal's gap in HSE06. The tests and other runs of ours that the methods' notes cite mostly used earlier builds of the programs."], "on r²SCAN": ["Aligned by the mean electrostatic potential, HSE06's valence-band top lies 0.96 eV below r²SCAN's, and its conduction-band bottom 0.30 eV above r²SCAN's, whose gap is 2.01 eV with the supercell's settings. Unless it is said below, a deep level stays put while those edges move, so its depth changes by that edge's shift.", "With r²SCAN, VASP also relaxed the states that are stable or nearly so in a larger supercell, of 280 atoms whose images lie 16.2 Å apart, and corrected them likewise. That changed their energies by −0.02 eV at +2. The results include those changes, while the structures are the first cell's. Any other charge takes the change of the nearest one that was repeated. Counting from the valence-band top, the first cell alone gave (+2/+1) shallow, about 0.11 eV from the conduction-band bottom by a hydrogen-like model; (+1/0) shallow, about 0.028 eV from the conduction-band bottom by a hydrogen-like model.", "The level (+2/+1) is shallow: no deeper state of its electron was found by a search that began in PBEsol, and a hydrogen-like model with a calculated band mass of 0.25 free-electron masses binds it by roughly 0.11 eV. The level (+1/0) is shallow: no deeper state of its electron was found by a search that began in PBEsol, and a hydrogen-like model with a calculated band mass of 0.25 free-electron masses binds it by roughly 0.028 eV.", "At a charge of +2, it has 6 O at 2.01 to 2.17 Å, where Zn had 6 O at 2.05 to 2.21 Å.", "These energies put the crystal 7 meV per atom above its competing phases of other formulas, which is within the functional's error, so it is taken as level with them, which narrows the chemical potentials' range or fixes them.", "Where Hf has a partly filled d or f shell, its levels are less sure, since r²SCAN misplaces such a shell. No run was made at a negative charge, since the search stops where PBEsol shows no level of the defect's own for more electrons, so such a state isn't ruled out.", "O₂ is taken as no richer than at 1000 K and 1 bar, and all else is at 0 K. With the Fermi level less than 2.21 eV above the valence-band top its energy is below zero, so it would form until it had pushed the Fermi level back.", "HSE06 often makes so wide a gap too narrow, by a few tenths of an eV or, in the widest, by over 2 eV, so levels may lie further from one edge or both than is given, and one just inside the true gap may be missed. The edges' error also passes into the formation energies of charged states, and of those with a shallow or localised carrier.", "The chemical potentials rest on energies at 0 K in r²SCAN, by our DFT code, of the elements, the host and any competing phases, each relaxed within its symmetry and searched for lower magnetic states in small cells. Those phases were picked from lists of known and predicted crystals by earlier calculations and learned potentials' estimates, so one may have been missed. Unmeasured cells that seem to be only the host with a little of the guest weren't counted."], "on HSE06": ["Our DFT code then relaxed the perfect cell and two of the defect's structures in HSE06, on the same lattice. The perfect cell's atoms moved by up to 0.02 Å, which gained 0.13 eV, and the defect's structures were given the same moves beforehand. The valence-band top and the gap of 3.31 eV are HSE06's by our DFT code for the crystal's own cell, whose atoms were relaxed likewise, but on a k-mesh and with its symmetry kept. That widened the gap by 0.04 eV.", "At each structure's end our DFT code searched for a lower electronic state, with the net spin free. The atoms were held in that search, so it can miss a state that is lower only once they have moved. For the states that count it found none more than 0.03 eV lower.", "With r²SCAN, VASP also relaxed the states that are stable or nearly so in a larger supercell, of 280 atoms whose images lie 16.2 Å apart, and corrected them likewise. That changed their energies by −0.02 eV at +2. HSE06 wasn't run in that cell, and its energies at those charges are given the same changes. Any other charge takes the change of the nearest one that was repeated.", "As the Fermi level rises through the gap, the defect's charge goes from +2 to +1, then 0. (+2/+1) is shallow: no deeper state of its electron was found, and a hydrogen-like model with a calculated band mass of 0.25 free-electron masses binds it by roughly 0.11 eV. (+1/0) is shallow: no deeper state of its electron was found, and a hydrogen-like model with a calculated band mass of 0.25 free-electron masses binds it by roughly 0.028 eV. No negative state was found to be stable in the gap.", "Counting from the valence-band top, the study from r²SCAN's energies, in HSE06's gap of 3.27 eV on r²SCAN's structure, has (+2/+1) shallow, about 0.11 eV from the conduction-band bottom by a hydrogen-like model; (+1/0) shallow, about 0.028 eV from the conduction-band bottom by a hydrogen-like model.", "At a charge of +2, it has 6 O at 2.02 to 2.18 Å, where Zn had 6 O at 2.05 to 2.21 Å.", "In HSE06 some of the charge is in a band at a charge of +1, so that state is left out.", "The defect's own relaxation in HSE06 gained 0.02 eV at +2.", "Where Hf has a partly filled d or f shell, its levels are less sure, since its starting structures and spins come from semilocal functionals, and a hybrid too can misplace such a shell. No run was made at a negative charge, since the search stops where PBEsol shows no level of the defect's own for more electrons, so such a state isn't ruled out.", "These further numbers aren't settled. A state at a charge of +1 isn't counted, since some of the charge is in a band. If it is counted, then by HSE06's own states, at +2 and +1, (+2/+1) lies 0.16 eV inside the conduction band. The energy of so spread an electron depends on the cell. At its one k-point, the perfect crystal's lowest empty level lies 0.71 eV above the conduction-band bottom, and the electron gains up to 0.10 eV by exchange with itself.", "A shallow level's depth isn't the hybrid's own, since the model takes the mass and permittivity that the study in r²SCAN used. HSE06 often makes so wide a gap too narrow, by a few tenths of an eV or, in the widest, by over 2 eV, so levels may lie further from one edge or both than is given, and one just inside the true gap may be missed."], "on DD-RSH-CAM": ["Our DFT code then relaxed the perfect cell and two of the defect's structures in DD-RSH-CAM, on the same lattice. The perfect cell's atoms moved by up to 0.04 Å, which gained 0.55 eV, and the defect's structures were given the same moves beforehand. The valence-band top and the gap of 4.78 eV are DD-RSH-CAM's by our DFT code for the crystal's own cell, whose atoms were relaxed likewise, but on a k-mesh and with its symmetry kept. That widened the gap by 0.08 eV. DD-RSH-CAM's share of exact exchange falls from 100% at short range to 24% at long range, which is the inverse of the crystal's electronic permittivity, and is half way between at 0.3 Å.", "At each structure's end our DFT code searched for a lower electronic state, with the net spin free. The atoms were held in that search, so it can miss a state that is lower only once they have moved. For the states that count it found none more than 0.03 eV lower.", "With r²SCAN, VASP also relaxed the states that are stable or nearly so in a larger supercell, of 280 atoms whose images lie 16.2 Å apart, and corrected them likewise. That changed their energies by −0.02 eV at +2. DD-RSH-CAM wasn't run in that cell, and its energies at those charges are given the same changes. Any other charge takes the change of the nearest one that was repeated.", "As the Fermi level rises through the gap, the defect's charge goes from +2 to +1, then 0. (+2/+1) is shallow: no deeper state of its electron was found, and a hydrogen-like model with a calculated band mass of 0.25 free-electron masses binds it by roughly 0.11 eV. (+1/0) is shallow: no deeper state of its electron was found, and a hydrogen-like model with a calculated band mass of 0.25 free-electron masses binds it by roughly 0.028 eV. No negative state was found to be stable in the gap.", "Counting from the valence-band top, the study from r²SCAN's energies, in HSE06's gap of 3.3 eV, has (+2/+1) shallow, about 0.11 eV from the conduction-band bottom by a hydrogen-like model; (+1/0) shallow, about 0.028 eV from the conduction-band bottom by a hydrogen-like model.", "At a charge of +2, it has 6 O at 2.02 to 2.16 Å, where Zn had 6 O at 2.05 to 2.21 Å.", "In DD-RSH-CAM some of the charge is in a band at a charge of +1, so that state is left out.", "The defect's own relaxation in DD-RSH-CAM gained 0.02 eV at +2.", "Where Hf has a partly filled d or f shell, its levels are less sure, since its starting structures and spins come from semilocal functionals, and a hybrid too can misplace such a shell. No run was made at a negative charge, since the search stops where PBEsol shows no level of the defect's own for more electrons, so such a state isn't ruled out.", "These further numbers aren't settled. A state at a charge of +1 isn't counted, since some of the charge is in a band. If it is counted, then by DD-RSH-CAM's own states, at +2 and +1, (+2/+1) lies 0.14 eV below the conduction-band bottom. The energy of so spread an electron depends on the cell. At its one k-point, the perfect crystal's lowest empty level lies 0.74 eV above the conduction-band bottom, and the electron gains up to 0.40 eV by exchange with itself.", "A shallow level's depth isn't the hybrid's own, since the model takes the mass and permittivity that the study in r²SCAN used. In our tests on oxides of Zn, Cd or main-group metals, DD-RSH-CAM's gap was usually wider than the measured one, in nine of them by 0.7 eV on average. So this gap may be too wide, and levels may lie nearer one edge or both than is given."]}, "run_times": ["HSE06 single point, with a search for lower states, in our DFT code (112 atoms): 18 s on one H100.", "HSE06 relaxation, with a search for lower states, in our DFT code (112 atoms): 21 s on one H200.", "HSE06 band edges of the host in our DFT code (28 atoms): 30 s on 16 vCPUs (AMD EPYC).", "HSE06 relaxation of the host's own cell in our DFT code (28 atoms): 87 s on 8 vCPUs (AMD EPYC).", "HSE06 band edges of the host in our DFT code (28 atoms): 61 s on 8 vCPUs (AMD EPYC).", "HSE06 relaxation, with a search for lower states, in our DFT code, 2 runs (112 atoms): 689 to 831 s each on 16 vCPUs (AMD EPYC).", "DD-RSH-CAM single point, with a search for lower states, in our DFT code (112 atoms): 419 s on 16 vCPUs (AMD EPYC).", "DD-RSH-CAM relaxation, with a search for lower states, in our DFT code, 3 runs (112 atoms): 544 to 1,596 s each on 16 vCPUs (AMD EPYC).", "DD-RSH-CAM band edges of the host in our DFT code (28 atoms): 41 s on 16 vCPUs (AMD EPYC).", "DD-RSH-CAM relaxation of the host's own cell in our DFT code (28 atoms): 169 s on 8 vCPUs (Intel Xeon).", "DD-RSH-CAM band edges of the host in our DFT code (28 atoms): 123 s on 8 vCPUs (AMD EPYC).", "HSE06 single point of a reference in our DFT code, 2 runs (2 atoms): 28 to 61 s each on 8 vCPUs (AMD EPYC).", "r²SCAN single point, with a search for lower states, in our DFT code, 2 runs (112 atoms): 48 to 63 s each on 16 vCPUs (AMD EPYC, Intel Xeon).", "r²SCAN single point of a reference in our DFT code, 2 runs (2 atoms): 6 to 7 s each on 8 vCPUs (AMD EPYC)."]}